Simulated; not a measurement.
{"formula": "In(NH3)(NH2)F2", "space_group": "P2_1/c", "property": "electric field gradients and quadrupole couplings", "method": {"name": "r²SCAN+rVV10", "program": "dft", "known_error": "In our tests on 74 crystals, 83 quadrupole couplings of various elements lay typically 10% from the measured ones, and within 25% four times in five, though small ones can be far off."}, "notes": ["The gradients are for atoms at rest. Vzz is the tensor's principal value of largest size. A coupling is the size of eQVzz/h, for the isotope's tabulated quadrupole moment Q (Stone, IAEA, INDC(NDS)-0833, 2021). A site's number counts its element's sites in the structure's order.", "Spin–orbit coupling is left out, which can move the gradients at and beside In. In our tests it moved some heavy elements' by next to nothing, and Bi's in Bi₂Se₃ by over half.", "Our tests had no ²H, and no ¹⁴N in a molecule. Where water or a CH₃, NH₃ or NH₄ group turns, a measured coupling is an average, and can be far smaller.", "The remaining notes are on the crystal's structure and ground state.", "The gap in r²SCAN+rVV10 is typically 20 to 30% too narrow, by our tests."], "caution": "Some of these results are doubtful; see the notes after them.", "values": {"sites": {"In": {"Vzz_1e21_V_per_m2": -6.34, "asymmetry": 0.95, "Vzz_axis": "at 88° to its shortest bond (to F)", "isotope": "115In", "quadrupole_coupling_size_MHz": 118, "highest_NQR_line_MHz": 18.2}, "N1": {"Vzz_1e21_V_per_m2": 3.3, "asymmetry": 0.76, "isotope": "14N", "quadrupole_coupling_size_MHz": 1.63, "highest_NQR_line_MHz": 1.53}, "N2": {"Vzz_1e21_V_per_m2": -4.5, "asymmetry": 0.09, "isotope": "14N", "quadrupole_coupling_size_MHz": 2.22, "highest_NQR_line_MHz": 1.72}, "H1": {"Vzz_1e21_V_per_m2": 3.29, "asymmetry": 0.06, "isotope": "2H", "quadrupole_coupling_size_MHz": 0.227, "highest_NQR_line_MHz": 0.174}, "H2": {"Vzz_1e21_V_per_m2": 3.33, "asymmetry": 0.07, "isotope": "2H", "quadrupole_coupling_size_MHz": 0.23, "highest_NQR_line_MHz": 0.177}, "H3": {"Vzz_1e21_V_per_m2": 3.43, "asymmetry": 0.08, "isotope": "2H", "quadrupole_coupling_size_MHz": 0.237, "highest_NQR_line_MHz": 0.182}, "H4": {"Vzz_1e21_V_per_m2": 3.1, "asymmetry": 0.08, "isotope": "2H", "quadrupole_coupling_size_MHz": 0.214, "highest_NQR_line_MHz": 0.165}, "H5": {"Vzz_1e21_V_per_m2": 3.28, "asymmetry": 0.06, "isotope": "2H", "quadrupole_coupling_size_MHz": 0.227, "highest_NQR_line_MHz": 0.173}, "F1": {"Vzz_1e21_V_per_m2": 6.79, "asymmetry": 0.09}, "F2": {"Vzz_1e21_V_per_m2": -5.75, "asymmetry": 0.65}}}, "structure": {"cell": {"a": 7.685, "b": 5.384, "c": 10.854, "beta": 128.69}, "sites": [["In", "4e", 0.2159, 0.0711, 0.3556], ["N", "4e", 0.0192, 0.1413, 0.858], ["N", "4e", 0.3587, 0.1737, 0.7765], ["H", "4e", 0.0604, 0.7175, 0.6029], ["H", "4e", 0.1219, 0.0071, 0.9385], ["H", "4e", 0.2662, 0.1343, 0.6594], ["H", "4e", 0.3954, 0.006, 0.8325], ["H", "4e", 0.4917, 0.754, 0.1843], ["F", "4e", 0.1848, 0.6546, 0.0005], ["F", "4e", 0.4753, 0.6916, 0.9145]], "relaxed_in": "r²SCAN+rVV10", "starting_structure": "a calculated one from the Materials Project"}, "ground_state": {"method": "r²SCAN+rVV10", "program": "dft", "energy_above_hull_meV_per_atom": 0, "magnetic_order": "none"}, "notes_on_the_results": {"notes": ["By Löwdin's projections, In's p orbital along the axis of Vzz holds 0.39 electrons, and the two across it 0.35 each on average. These counts move charge from anions to cations, so they compare only between sites with like neighbours, and to about 0.03 electron. In our tests an imbalance of under 0.2 electron followed the gradient poorly.", "Where the asymmetry is near 1, Vzz's sign and axis say little."]}, "run_times": {"this_property": ["r²SCAN+rVV10 single point with electric field gradients (40 atoms, 120 k-points): 12 s on 16 vCPUs (AMD EPYC).", "r²SCAN+rVV10 single point (40 atoms, 120 k-points): 38 s on 16 vCPUs (AMD EPYC).", "Together these used 13 vCPU-minutes."]}}